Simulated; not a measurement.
{"formula": "Ca3In2O6", "space_group": "Pmc2_1", "property": "second-order optical susceptibility", "method": {"name": "r²SCAN perturbation theory to third order, for the electrons at low frequency with the ions held", "program": "The DFT code, with our own scripts for the figures over directions", "known_error": "In our tests on 17 crystals with gaps over 1.5 eV in r²SCAN, a main entry was typically 15% from the one measured with infrared light and at worst 3 times it, in NaNO₂, and small entries were far rougher."}, "notes": ["The response has local fields but no excitons, and keeps r²SCAN's own gap, which is about 2.8 eV on its k-mesh, though a mesh can miss the band edges.", "d is half of χ⁽²⁾, in Voigt's notation with x, y and z along a, b and c. Symmetry, and Kleinman's at low frequency, gives the entries that aren't listed, and all change sign in the inverted crystal.", "A powder's d is Kurtz and Perry's root mean square over orientations, which ignores phase matching. The largest d is a size, without its sign.", "Miller's ratio is the powder's d over the cube of the mean linear susceptibility.", "The remaining notes are on the crystal's structure and ground state.", "The gap in r²SCAN is typically 20 to 30% too narrow, by our tests."], "values": {"powder_d_pm_per_V": 0.32, "largest_d_with_pump_and_harmonic_polarised_alike_pm_per_V": 0.78, "light_polarised_for_that_d": "along c", "d_pm_per_V": {"d33": 0.78, "d31": -0.09, "d32": -0.09}, "refractive_indices_for_light_polarised": {"along a": 2.007, "along b": 1.961, "along c": 1.958}, "miller_ratio_pm_per_V": 0.013}, "structure": {"cell": {"a": 3.22, "b": 10.916, "c": 16.593}, "sites": [["Ca", "2a", 0, 0.1092, 0.0013], ["Ca", "2a", 0, 0.1312, 0.3954], ["Ca", "2a", 0, 0.3714, 0.6928], ["Ca", "2b", 0.5, 0.1533, 0.1881], ["Ca", "2b", 0.5, 0.3405, 0.903], ["Ca", "2b", 0.5, 0.3868, 0.5], ["In", "2a", 0, 0.0972, 0.7735], ["In", "2a", 0, 0.3824, 0.088], ["In", "2a", 0, 0.4002, 0.3122], ["In", "2b", 0.5, 0.1261, 0.5937], ["O", "2a", 0, 0.0018, 0.1404], ["O", "2a", 0, 0.1995, 0.8792], ["O", "2a", 0, 0.2543, 0.5589], ["O", "2a", 0, 0.2952, 0.2063], ["O", "2a", 0, 0.4684, 0.9656], ["O", "2b", 0.5, 0.0396, 0.4799], ["O", "2b", 0.5, 0.033, 0.3018], ["O", "2b", 0.5, 0.2075, 0.7137], ["O", "2b", 0.5, 0.25, 0.0509], ["O", "2b", 0.5, 0.2954, 0.3728], ["O", "2b", 0.5, 0.4691, 0.7919], ["O", "2b", 0.5, 0.4896, 0.6198]], "relaxed_in": "r²SCAN", "starting_structure": "a calculated one from the Materials Project"}, "ground_state": {"method": "r²SCAN", "program": "dft", "energy_above_hull_meV_per_atom": 30, "magnetic_order": "none"}, "run_times": {"this_property": ["r²SCAN DFPT Raman tensors and χ⁽²⁾ with their ground state (44 atoms, 42 k-points, 54-point k-mesh for the density and further k-points of its own for the field's response): 15 min on 16 vCPUs (Intel Xeon)."]}}